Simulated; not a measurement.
{"formula": "ZnInGaO4", "space_group": "R3m", "property": "a dopant's or impurity's charge states, levels and formation energy", "of": {"defect": "Ag on Zn's site"}, "series": ["Guests on Zn's site in ZnInGaO4 (R3m)", "Ag on Zn's site in different crystals"], "results": {"r²SCAN": {"method": {"name": "r²SCAN supercell at one k-point, searched from several starting structures in PBEsol, corrected for its size, and set against HSE06's band edges, with the energies of the states that are stable or nearly so from a larger supercell of 175 atoms", "program": "VASP 6.6.1 for the supercells and the alignment of the band edges, and our DFT code for the host's permittivities, gap in HSE06 and competing phases, with our own scripts for the search, the relaxations and the size correction", "known_error": "As it's run here, against 33 measured levels of 4d and 5d metals on a site (21 in Si or Ge), this method was 0.18 eV off on average, or 14% of the gap (35% at worst), and mostly too high, where guessing mid-gap is 26% off. Any that it didn't find in the gap (5) count as at its edge. That passed our mark. As it's run here, 23 levels of single acceptors were 0.20 eV from measured ones on average, or 48% of their mean depth, and mostly too deep. It gave no value for 1 more, which may be the harder ones. The tests of the method as it's run here weren't blind: the calculation, and our rules for which values count, were refined after results on those cases had been seen, though nothing was fitted to them. With earlier builds and no larger supercell, a blind test missed our pass mark on 15 acceptors, whose depths were 0.20 eV from measured ones on average (75% of the mean depth), and mostly too large. Formation energies were checked only for 8 interstitial 3d metals in Si, and were 0.43 eV (16%) from measured ones on average, and mostly too low.", "formation_energies": "They are VASP's, all lowered by 0.01 eV, which is our DFT code's difference from it on single points at a charge of 0, each with its own elements. That is because VASP's PAW files here are lighter."}, "values": {"host_band_gap_in_HSE06_eV": 3.03, "stable_charges": [1, 0, -1], "transition_levels": [{"charges": "+1/0", "above_valence_band_eV": 1.33, "below_conduction_band_eV": 1.7}, {"charges": "0/-1", "above_valence_band_eV": 2.38, "below_conduction_band_eV": 0.65}], "formation_energy_with_fermi_level_at_valence_band_top_eV": {"+3": 1.02, "+1": 0.52, "0": 1.84, "-1": 4.22}, "formation_energy_with_fermi_level_in_mid_gap_eV": 1.84, "growth_for_these_energies": {"favours_the_defect": "most", "chemical_potentials_from_elements_at_0_K_eV": {"Ag": 0.0, "Zn": -2.18}, "in_equilibrium_with": ["the phases into which the crystal would decompose, in its place", "elemental Ag", "O₂ gas at 1000 K and 1 bar", "solid ZnO from the Materials Project"]}, "unpaired_electrons": {"+1": 0, "0": 1, "-1": 0}, "capture_of_a_carrier": {"charge_before": 1, "captures": "electron", "zero_phonon_line_eV": 1.7, "relaxation_energy_eV": 0.78, "mean_phonon_energy_meV": 63, "huang_rhys_factor": 12.2, "classical_barrier_to_nonradiative_capture_eV": 0.28, "emission_peak_if_radiative_eV": 0.93, "emission_width_at_300_K_eV": 0.57}}, "bader_charges": {"method": "Bader's partition of r²SCAN's density in our DFT code, on VASP's structures and spins, in units of e. They are usually much smaller than formal charges.", "by_the_cell's_charge": {"+1": {"guest": 1.14, "atom_that_it_replaces": 1.32, "nearest_neighbours": [{"element": "O", "count": 5, "mean_charge": -1.17, "in_the_perfect_crystal": -1.31}]}, "0": {"atom_that_it_replaces": 1.32, "nearest_neighbours": [{"element": "O", "count": 5, "mean_charge": -1.25, "in_the_perfect_crystal": -1.31}]}, "−1": {"guest": 0.58, "atom_that_it_replaces": 1.32, "nearest_neighbours": [{"element": "O", "count": 5, "mean_charge": -1.29, "in_the_perfect_crystal": -1.31}]}}}, "second_code": {"method": "Our DFT code repeated the stable states in r²SCAN as single points on VASP's structures and spins, with its own PAW files and its own energies of the elements. It then searched each for a lower electronic state, with the spin free and the atoms held. The structures, the band edges, any change in a larger supercell and any hydrogen-like estimate are taken from the first calculation, so those aren't checked.", "levels_above_valence_band": {"(+1/0)": {"VASP_eV": 1.33, "dft_eV": 1.34, "difference_as_percent_of_the_gap": 0.4}, "(0/−1)": {"VASP_eV": 2.38, "dft_eV": 2.37, "difference_as_percent_of_the_gap": -0.3}}, "formation_energy_from_the_elements_in_mid_gap": {"VASP_eV": 4.04, "dft_eV": 4.03, "difference_as_percent": -0.4}, "search_by_charge": {"+1": "It found no state more than 0.05 eV lower.", "0": "It found no state more than 0.05 eV lower.", "−1": "It found no state more than 0.05 eV lower."}}, "g0w0": {"method": "Our DFT code ran G₀W₀ from r²SCAN, without spin–orbit coupling, on the host's own cell, with a k-mesh of 9×9×3, and on the defect's closed shells, with the supercell's 63 sites and one k-point. A closed shell's quasiparticle gives the level with the atoms held, and our own code corrects that for the cell's size, taking its charge as a point. VASP's energy of the relaxation that follows is added where an electron leaves, and subtracted where one arrives. A level that takes several electrons at once is the mean of its steps. These levels weren't converged in the cell's size or checked against measurements, and a d or f level can depend strongly on the functional from which G₀W₀ starts.", "host's_gap_eV": 3.63, "levels": {"(+1/0)": {"r²SCAN's_level_as_percent_of_HSE06's_gap": 44, "G₀W₀'s_level_above_its_valence_band_eV": 1.4, "as_percent_of_its_gap": 38, "steps": [{"from_charge": 1, "to_charge": 0, "G₀W₀'s_level_with_the_atoms_held_eV": 2.17, "r²SCAN's_relaxation_energy_eV": 0.78, "change_in_a_larger_supercell_eV": 0.01}]}, "(0/−1)": {"r²SCAN's_level_as_percent_of_HSE06's_gap": 79, "G₀W₀'s_level_above_its_valence_band_eV": 2.56, "as_percent_of_its_gap": 71, "steps": [{"from_charge": -1, "to_charge": 0, "G₀W₀'s_level_with_the_atoms_held_eV": 1.58, "r²SCAN's_relaxation_energy_eV": 1.03, "change_in_a_larger_supercell_eV": -0.04}]}}}}, "HSE06": {"method": {"name": "HSE06 supercell at one k-point, with the atoms relaxed from where r²SCAN left them after a search in PBEsol, and also from where the other hybrid did, and corrected for its size, with r²SCAN's changes of energy in a larger supercell of 175 atoms", "program": "Our DFT code, after the semilocal runs in VASP 6.6.1, with our own scripts for the search, the relaxations and the size correction", "known_error": "As it's run here, against 33 measured levels of 4d and 5d metals on a site (21 in Si or Ge), this method was 0.12 eV off on average, or 10% of the gap (32% at worst), and mostly too high, where guessing mid-gap is 26% off. Any that it didn't find in the gap (6) count as at its edge. That passed our mark. As it's run here, 22 levels of single acceptors were 0.12 eV from measured ones on average, or 29% of their mean depth. It gave no value for 2 more, which may be the harder ones. The tests of the method as it's run here weren't blind: the calculation, and our rules for which values count, were refined after results on those cases had been seen, though nothing was fitted to them."}, "values": {"host_band_gap_eV": 3.06, "stable_charges": [2, 1, 0, -1], "transition_levels": [{"charges": "+2/+1", "above_valence_band_eV": 0.05, "below_conduction_band_eV": 3.01}, {"charges": "+1/0", "above_valence_band_eV": 1.02, "below_conduction_band_eV": 2.04}, {"charges": "0/-1", "above_valence_band_eV": 2.15, "below_conduction_band_eV": 0.9}], "capture_of_a_carrier": {"charge_before": 1, "captures": "electron", "zero_phonon_line_eV": 2.04, "relaxation_energy_eV": 0.98, "mean_phonon_energy_meV": 68, "huang_rhys_factor": 14.5, "classical_barrier_to_nonradiative_capture_eV": 0.28, "emission_peak_if_radiative_eV": 1.05, "emission_width_at_300_K_eV": 0.65}}}, "DD-RSH-CAM": {"method": {"name": "DD-RSH-CAM supercell at one k-point, with the atoms relaxed from where r²SCAN left them after a search in PBEsol, and corrected for its size, with r²SCAN's changes of energy in a larger supercell of 175 atoms", "program": "Our DFT code, after the semilocal runs in VASP 6.6.1, with our own scripts for the search, the relaxations and the size correction", "known_error": "As it's run here, against 31 measured levels of 4d and 5d metals on a site (21 in Si or Ge), this method was 0.17 eV off on average, or 13% of the gap (32% at worst), and mostly too high, where guessing mid-gap is 25% off. Any that it didn't find in the gap (6) count as at its edge. That passed our mark. It gave no value for 2 more. As it's run here, 20 levels of single acceptors were 0.53 eV from measured ones on average, or 122% of their mean depth, and mostly too deep. We count that as a miss. It gave no value for 4 more, which may be the harder ones. The tests of the method as it's run here weren't blind: the calculation, and our rules for which values count, were refined after results on those cases had been seen, though nothing was fitted to them."}, "values": {"host_band_gap_eV": 4.49, "stable_charges": [1, 0, -1], "further_charges_may_be_stable": true, "transition_levels": [{"charges": "+1/0", "above_valence_band_eV": 1.73, "below_conduction_band_eV": 2.76}, {"charges": "0/-1", "above_valence_band_eV": 3.04, "below_conduction_band_eV": 1.44}], "capture_of_a_carrier": {"charge_before": 1, "captures": "electron", "zero_phonon_line_eV": 2.76, "relaxation_energy_eV": 0.9, "mean_phonon_energy_meV": 52, "huang_rhys_factor": 17.2, "classical_barrier_to_nonradiative_capture_eV": 0.96, "emission_peak_if_radiative_eV": 1.86, "emission_width_at_300_K_eV": 0.58}}}}, "formation_energy_from_the_elements_in_mid_gap": {"about": "The guest comes from its element at 0 K, and any atom that it replaces returns to its own, so no compound limits their chemical potentials. The Fermi level is in the middle of HSE06's gap, and each method has its own lowest charge there. The elements have r²SCAN's structures and magnetic orders in each method, but for weak moments and moves worth under 0.05 eV, and any change that r²SCAN found in a larger supercell is added in each. Unless it's noted otherwise, the r²SCAN and rev-vdW-DF2 values are VASP's, shifted by our DFT code's difference from it on single points in r²SCAN. The HSE06 value comes from the same code and supercells as its levels, with no dispersion forces. The rev-vdW-DF2 value comes from single points in VASP on r²SCAN's structures and spins, at each charge within 0.5 eV of the lowest in r²SCAN. HSE06's and rev-vdW-DF2's formation energies haven't been checked against measurements. The charge in mid-gap is 0 in r²SCAN, 0 in HSE06, +1 in rev-vdW-DF2.", "r²SCAN": {"program": "VASP, shifted towards our DFT code", "charge": 0, "energy_eV": 4.03}, "HSE06": {"program": "our DFT code", "charge": 0, "energy_eV": 4.31, "by_charge_with_fermi_level_at_valence_band_top_eV": {"+2": 3.25, "+1": 3.29, "0": 4.31, "−1": 6.47}}, "rev-vdW-DF2": {"program": "VASP, shifted towards our DFT code", "charge": 1, "energy_eV": 3.92}, "agreement": {"on_the_sign": "they agree", "spread_eV": 0.39, "spread_as_percent_of_the_mean_size": 10}}, "explaining_quantities": {"about": "These are for the first supercell, and the charges that came out stable, except those whose energy is only an estimate. Each functional relaxes from the last one's structure, and stops once it's predicted to gain under 8 meV more (16 in r²SCAN, after its first step), so distances may be a few hundredths of an Å off its own minimum, or still the last one's. One k-point can split bonds that should be equal, by as much as 6% for a soft centre in a narrow gap, and so a splitting of that size doesn't show a real distortion. A guest's move off its site may be false too. Orbitals are Kohn–Sham ones at the supercell's one k-point, which misses the band edges, and count from that functional's own valence-band top with no correction for the cell's charge, so they aren't transition levels. The nearest atoms needn't all be bonded.", "host_band_edges_on_r²SCAN's_structure_with_the_mean_potentials_aligned": {"r²SCAN": {"valence_band_top_eV": 0.0, "conduction_band_bottom_eV": 1.76}, "HSE06": {"valence_band_top_eV": -0.96, "conduction_band_bottom_eV": 2.07}}, "host_static_permittivity_in_r²SCAN_principal_values": [9.4, 9.4, 13.0], "r²SCAN": {"moments_and_shares": "within VASP's atomic spheres", "nearest_atoms_of_the_replaced_atom_Å": {"O": [1.97, 1.99, 1.99, 1.99]}, "by_charge": {"+1": {"nearest_atoms_Å": {"O": [2.0, 2.05, 2.16, 2.17, 2.18]}, "guest_off_its_site_Å": 0.15, "largest_move_of_a_host_atom_Å": 0.31, "the_cell's_moment_μB": 0, "highest_filled_orbital": {"eV": 0.01, "percent_on_the_guest": 14}, "lowest_empty_orbital": {"eV": 0.66, "percent_on_the_guest": 39}}, "0": {"nearest_atoms_Å": {"O": [2.08, 2.22, 2.22, 2.24, 2.25]}, "guest_off_its_site_Å": 0.08, "largest_move_of_a_host_atom_Å": 0.26, "the_cell's_moment_μB": 1, "moment_on_the_guest_μB": 0.44, "highest_filled_orbital": {"eV": 0.42, "percent_on_the_guest": 30}, "lowest_empty_orbital": {"eV": 1.3, "percent_on_the_guest": 50}}, "-1": {"nearest_atoms_Å": {"O": [2.16, 2.26, 2.26, 2.4, 2.63]}, "guest_off_its_site_Å": 0.3, "largest_move_of_a_host_atom_Å": 0.36, "the_cell's_moment_μB": 0, "highest_filled_orbital": {"eV": 1.21, "percent_on_the_guest": 64}, "lowest_empty_orbital": {"eV": 2.79, "percent_on_the_guest": 2}}}}, "HSE06": {"moments_and_shares": "Hirshfeld's and Voronoi's, in our DFT code", "nearest_atoms_of_the_replaced_atom_Å": {"O": [1.98, 2.0, 2.0, 2.0]}, "by_charge": {"+2": {"nearest_atoms_Å": {"O": [1.98, 2.05, 2.06, 2.09, 2.15]}, "guest_off_its_site_Å": 0.18, "largest_move_of_a_host_atom_Å": 0.31, "the_cell's_moment_μB": 1, "moment_on_the_guest_μB": 0.17, "highest_filled_orbital": {"eV": -0.25, "percent_on_the_guest": 1}, "lowest_empty_orbital": {"eV": 1.1, "percent_on_the_guest": 20}}, "+1": {"nearest_atoms_Å": {"O": [1.98, 2.01, 2.13, 2.14, 2.16]}, "guest_off_its_site_Å": 0.18, "largest_move_of_a_host_atom_Å": 0.33, "the_cell's_moment_μB": 0, "highest_filled_orbital": {"eV": 0.06, "percent_on_the_guest": 13}, "lowest_empty_orbital": {"eV": 2.01, "percent_on_the_guest": 38}}, "0": {"nearest_atoms_Å": {"O": [2.08, 2.2, 2.21, 2.23, 2.23]}, "guest_off_its_site_Å": 0.09, "largest_move_of_a_host_atom_Å": 0.24, "the_cell's_moment_μB": 1, "moment_on_the_guest_μB": 0.5, "highest_filled_orbital": {"eV": 0.49, "percent_on_the_guest": 27}, "lowest_empty_orbital": {"eV": 2.74, "percent_on_the_guest": 50}}, "-1": {"nearest_atoms_Å": {"O": [2.15, 2.26, 2.27, 2.37, 2.63]}, "guest_off_its_site_Å": 0.22, "largest_move_of_a_host_atom_Å": 0.33, "the_cell's_moment_μB": 0, "highest_filled_orbital": {"eV": 1.32, "percent_on_the_guest": 53}, "lowest_empty_orbital": {"eV": 4.11, "percent_on_the_guest": 2}}}}, "DD-RSH-CAM": {"moments_and_shares": "Hirshfeld's and Voronoi's, in our DFT code", "nearest_atoms_of_the_replaced_atom_Å": {"O": [1.99, 2.0, 2.0, 2.0]}, "by_charge": {"+3": {"is_settled": false, "nearest_atoms_Å": {"O": [2.06, 2.08, 2.26, 2.31, 2.31]}, "guest_off_its_site_Å": 0.23, "largest_move_of_a_host_atom_Å": 1.32, "the_cell's_moment_μB": 2, "moment_on_the_guest_μB": 0.55, "highest_filled_orbital": {"eV": 0.19, "percent_on_the_guest": 4}, "lowest_empty_orbital": {"eV": 3.73, "percent_on_the_guest": 20}}, "+2": {"is_settled": false, "nearest_atoms_Å": {"O": [2.04, 2.14, 2.15, 2.15, 2.25]}, "guest_off_its_site_Å": 0.05, "largest_move_of_a_host_atom_Å": 0.23, "the_cell's_moment_μB": 3, "moment_on_the_guest_μB": 0.6, "highest_filled_orbital": {"eV": -0.17, "percent_on_the_guest": 0}, "lowest_empty_orbital": {"eV": 3.23, "percent_on_the_guest": 19}}, "+1": {"nearest_atoms_Å": {"O": [2.08, 2.1, 2.11, 2.22, 2.23]}, "guest_off_its_site_Å": 0.15, "largest_move_of_a_host_atom_Å": 0.21, "the_cell's_moment_μB": 2, "moment_on_the_guest_μB": 0.64, "highest_filled_orbital": {"eV": 0.37, "percent_on_the_guest": 18}, "lowest_empty_orbital": {"eV": 3.42, "percent_on_the_guest": 24}}, "0": {"nearest_atoms_Å": {"O": [2.08, 2.2, 2.2, 2.22, 2.23]}, "guest_off_its_site_Å": 0.08, "largest_move_of_a_host_atom_Å": 0.23, "the_cell's_moment_μB": 1, "moment_on_the_guest_μB": 0.56, "highest_filled_orbital": {"eV": 0.57, "percent_on_the_guest": 20}, "lowest_empty_orbital": {"eV": 4.56, "percent_on_the_guest": 56}}, "-1": {"nearest_atoms_Å": {"O": [2.17, 2.28, 2.28, 2.34, 2.63]}, "guest_off_its_site_Å": 0.15, "largest_move_of_a_host_atom_Å": 0.3, "the_cell's_moment_μB": 0, "highest_filled_orbital": {"eV": 1.36, "percent_on_the_guest": 47}, "lowest_empty_orbital": {"eV": 5.58, "percent_on_the_guest": 2}}}}}, "structure": {"host": {"relaxed_in": "r²SCAN", "relaxed_by": "our DFT code", "cell": {"a": 3.311, "c": 25.765}, "sites": [["Zn", "3a", 0, 0, 0], ["In", "3a", 0, 0, 0.2157], ["Ga", "3a", 0, 0, 0.4317], ["O", "3a", 0, 0, 0.0977], ["O", "3a", 0, 0, 0.3553], ["O", "3a", 0, 0, 0.5074], ["O", "3a", 0, 0, 0.9235]], "starting_structure": "a calculated one from the Materials Project"}, "defect_in_r²SCAN": {"supercell_vectors_Å": [[-4.966, -8.601, 0.0], [4.966, -8.601, 0.0], [-1.655, -4.779, 8.588]], "the_16_nearest_atoms_from_the_guest_by_charge_Å": {"+1": [["O", 0.0, -0.01, -2.0], ["O", 0.01, -0.01, 2.05], ["O", 0.01, 2.12, 0.41], ["O", -1.83, -1.09, 0.42], ["O", 1.85, -1.08, 0.43], ["Ga", 0.01, 1.98, 2.38], ["Ga", -1.72, -1.01, 2.38], ["Ga", 1.73, -1.01, 2.38], ["Zn", 1.72, 2.88, -0.17], ["Zn", -1.7, 2.9, -0.19], ["Zn", -3.37, 0.0, -0.19], ["Zn", 3.37, 0.01, -0.18], ["Zn", -1.65, -2.95, -0.17], ["Zn", 1.66, -2.95, -0.19], ["In", 1.68, -0.98, -3.15], ["In", 0.01, 1.92, -3.19]], "0": [["O", 0.0, 0.0, -2.08], ["O", 0.03, 2.15, 0.54], ["O", -1.85, -1.11, 0.54], ["O", 0.02, -0.01, 2.24], ["O", 1.89, -1.09, 0.54], ["Ga", 0.02, 1.94, 2.46], ["Ga", -1.67, -1.0, 2.46], ["Ga", 1.72, -1.0, 2.45], ["Zn", -1.66, 2.88, -0.1], ["Zn", -3.33, -0.01, -0.1], ["Zn", 1.72, 2.87, -0.1], ["Zn", -1.63, -2.93, -0.1], ["Zn", 3.37, 0.0, -0.1], ["Zn", 1.68, -2.92, -0.1], ["In", 1.69, -0.98, -3.07], ["In", 0.02, 1.91, -3.15]], "-1": [["O", 0.25, -0.13, -2.14], ["O", -1.68, -1.29, 0.78], ["O", 0.28, 2.1, 0.78], ["O", 2.0, -1.15, 0.7], ["O", 0.22, -0.12, 2.62], ["Zn", -3.07, -0.14, 0.07], ["Zn", -1.41, 2.74, 0.07], ["Ga", -1.43, -1.11, 2.64], ["Ga", 0.25, 1.81, 2.64], ["Zn", -1.39, -3.04, 0.04], ["Zn", 1.94, 2.73, 0.04], ["Ga", 1.89, -1.08, 2.6], ["In", -1.4, -1.09, -3.05], ["Zn", 1.9, -2.98, 0.1], ["In", 0.26, 1.77, -3.05], ["Zn", 3.54, -0.14, 0.1]]}}}, "notes": {"on all the methods": ["Charges from +3 to −3 were calculated, in a supercell of 63 atoms whose images lie 9.9 Å apart. There, at one mean-value k-point, away from Γ, VASP relaxed 69 defect structures with PBEsol, and then, with r²SCAN, the best at each charge that the defect held. A relaxation stops, often at its first step in the second functional, once it is predicted to gain under 4 meV more in the first or 8 meV in the second (16 after its first step), and that gain is counted. One that runs out of steps may have up to 50 meV left. The size correction (after Kumagai and Oba) uses a static permittivity of 9.4 to 13.0 by axis. Of the structures in PBEsol, 16 began from random distortions, at charges of +2, +1, 0 and −1. Where PBEsol left other forms near the best there, the lowest few were relaxed in r²SCAN too. Next, six in PBEsol began from the best structure of a nearby charge. Last, at +3, twelve in PBEsol began with two of the host's O atoms joined, which led to a lower state at a charge of +3. That stage, with its finds carried to nearby charges, lowered the first supercell's own state by 0.55 eV at +3. Since the first supercell's size can decide between close structures, one more of them, at a charge of −1, was relaxed in r²SCAN in a larger one too. No clearly lower state came of that.", "Only the nearest neighbours are listed, so longer bonds may be left out.", "Every value leaves out spin–orbit coupling, which in r²SCAN narrows the host's gap by 0.02 eV (1%).", "The host was relaxed with its symmetry kept. On a coarser k-mesh that both codes took, VASP's gap with the supercell's PAW files differs from our DFT code's in HSE06 by −0.051 eV (−1.7%), and in DD-RSH-CAM by −0.065 eV (−1.5%). The conduction-band bottom is set by our DFT code's gap, so depths below it from VASP's cells would change by as much against VASP's own.", "DD-RSH-CAM's share of exact exchange comes from the electronic permittivity in r²SCAN, and wasn't made self-consistent. Fitted to the screening in the random-phase approximation on r²SCAN's bands, its inverse range is 1.45 Å⁻¹.", "The search can still miss a lower structure. In 91 settled defects of a random sample, twelve further random starting structures at each charge that they held lowered the least energy at some Fermi level by over 0.1 eV in 11, in r²SCAN's first supercell. The median of those falls was 0.4 eV (17% of the gap), and the largest 1.9 eV. Counting unstable charges too, 27 of 424 states fell by over 0.1 eV. This record's values include no such further random structures.", "To scale any error here, 0.1 eV is 3.3% of this crystal's gap in HSE06. The tests and other runs of ours that the methods' notes cite mostly used earlier builds of the programs."], "on r²SCAN": ["Aligned by the mean electrostatic potential, HSE06's valence-band top lies 0.96 eV below r²SCAN's, and its conduction-band bottom 0.32 eV above r²SCAN's, whose gap is 1.76 eV with the supercell's settings. Unless it is said below, a deep level stays put while those edges move, so its depth changes by that edge's shift.", "With r²SCAN, VASP also relaxed the states that are stable or nearly so in a larger supercell, of 175 atoms whose images lie 12.8 Å apart, and corrected them likewise. That changed their energies by −0.03 eV at +1, −0.02 eV at 0 and −0.06 eV at −1. The results include those changes, while the structures and the relaxation that follows a capture are the first cell's. Any other charge takes the change of the nearest one that was repeated. Counting from the valence-band top, the first cell alone gave (+1/0) at 1.32 eV; (0/−1) at 2.42 eV.", "At a charge of −1, it has 5 O at 2.16 to 2.63 Å, where Zn had 5 O at 1.97 to 2.52 Å, and lies 0.3 Å off the site. At a charge of 0, with one unpaired electron and 45% of the atoms' spin on one Ag, it has 5 O at 2.08 to 2.25 Å, where Zn had 4 O at 1.99 Å. At a charge of +1, it has 5 O at 2.00 to 2.18 Å, where Zn had 4 O at 1.99 Å.", "At a charge of +3 it or the atoms near it can rearrange, but the best such structure that was found misses being stable by 0.50 eV where it comes nearest: it has 5 O at 1.98 to 2.33 Å, where Zn had 4 O at 1.99 Å, and lies 0.3 Å off the site, and one O atom has moved 1.2 Å off its site, and two O have formed a bond of 1.54 Å.", "These energies put the crystal 22 meV per atom above its competing phases of other formulas, which is within the functional's error, so it is taken as level with them, which narrows the chemical potentials' range or fixes them.", "At a charge of +1 the defect can capture an electron from the conduction-band bottom, which frees 1.70 eV. The atoms then move, by 1.7 amu^½ Å in mass-weighted distance, and give 0.78 eV to phonons, so the emission peaks at 0.93 eV. Of that relaxation, 0.31 eV is the correction for the cell's size, mostly for the ions' polarisation beyond it. The motion and its forces are only those within the cell. By the forces that set off that motion, the phonons' mean energy is 63 meV, and so the Huang–Rhys factor is 12. That makes the band 0.52 eV wide at half its height in the cold, and 0.57 eV at 300 K. The two states' parabolas cross 0.28 eV up, which is the classical barrier to capture without light. Any error in HSE06's gap passes into these energies. Stiff modes rule the phonons' mean energy, so the Huang–Rhys factor is a lower bound. This isn't the light of a transition within Ag's own d or f shells, which wasn't calculated. In our tests of an earlier version of this method in GaN, emission peaks were 0.15 to 0.9 eV too low, or 4 to 26% of its gap.", "Where Ag has a partly filled d or f shell, its levels are less sure, since r²SCAN misplaces such a shell.", "These numbers aren't settled, and are only for information. With the Fermi level at the valence-band top, the formation energy came out at 0.94 eV at a charge of +2.", "O₂ is taken as no richer than at 1000 K and 1 bar, and all else is at 0 K.", "The size correction reaches 1.9 eV in the first supercell, so the energy at a charge of +3 is less sure. HSE06 often makes so wide a gap too narrow, by a few tenths of an eV or, in the widest, by over 2 eV, so levels may lie further from one edge or both than is given, and one just inside the true gap may be missed. The edges' error also passes into the formation energies of charged states, and of those with a shallow or localised carrier.", "The chemical potentials rest on energies at 0 K in r²SCAN, by our DFT code, of the elements, the host and any competing phases, each relaxed within its symmetry and searched for lower magnetic states in small cells. Those phases were picked from lists of known and predicted crystals by earlier calculations and learned potentials' estimates, so one may have been missed. Unmeasured cells that seem to be only the host with a little of the guest weren't counted."], "on HSE06": ["Our DFT code then relaxed the perfect cell and ten of the defect's structures in HSE06, on the same lattice. The perfect cell's atoms moved by up to 0.01 Å, which gained 0.02 eV, and the defect's structures were given the same moves beforehand. The valence-band top and the gap of 3.06 eV are HSE06's by our DFT code for the crystal's own cell, whose atoms were relaxed likewise, but on a k-mesh and with its symmetry kept. That widened the gap by 0.03 eV.", "At each structure's end our DFT code searched for a lower electronic state, with the net spin free. The atoms were held in that search, so it can miss a state that is lower only once they have moved. For the states that count it found none more than 0.03 eV lower.", "At a charge of +3 the defect was also relaxed from the structure and spin that it has in DD-RSH-CAM, which gave no clearly lower state that it holds tightly. At a charge of +2 the defect was also relaxed from the structure and spin that it has in DD-RSH-CAM, which gave no clearly lower state that it holds tightly. At a charge of +1 the defect was also relaxed from the structure and spin that it has in DD-RSH-CAM, which gave no clearly lower state that it holds tightly.", "With r²SCAN, VASP also relaxed the states that are stable or nearly so in a larger supercell, of 175 atoms whose images lie 12.8 Å apart, and corrected them likewise. That changed their energies by −0.03 eV at +1, −0.02 eV at 0 and −0.06 eV at −1. HSE06 wasn't run in that cell, and its energies at those charges are given the same changes. Any other charge takes the change of the nearest one that was repeated.", "As the Fermi level rises through the gap, the defect's charge goes from +2 to +1, then 0, then −1. (+2/+1) lies 0.05 eV above the valence-band top and 3.01 eV below the conduction-band bottom. (+1/0) lies 1.02 eV above the valence-band top and 2.04 eV below the conduction-band bottom. (0/−1) lies 2.15 eV above the valence-band top and 0.90 eV below the conduction-band bottom.", "Counting from the valence-band top, the study from r²SCAN's energies, in HSE06's gap of 3.03 eV on r²SCAN's structure, has (+1/0) at 1.33 eV; (0/−1) at 2.38 eV.", "At a charge of −1, it has 5 O at 2.15 to 2.63 Å, where Zn had 5 O at 1.98 to 2.52 Å. At a charge of 0, with one unpaired electron and 49% of the atoms' spin on one Ag, it has 5 O at 2.08 to 2.23 Å, where Zn had 4 O at 1.99 Å. At a charge of +1, it has 5 O at 1.98 to 2.16 Å, where Zn had 4 O at 1.99 Å. At a charge of +2, with one unpaired electron and 60% of the atoms' spin on two O, it has 5 O at 1.98 to 2.15 Å, where Zn had 4 O at 1.99 Å.", "At a charge of +3 it can rearrange, but the best such structure that was found misses being stable by 0.32 eV where it comes nearest: it has 5 O at 1.95 to 2.34 Å, where Zn had 4 O at 1.99 Å, and lies 0.3 Å off the site, and one O atom has moved 1.1 Å off its site, and two O have formed a bond of 1.46 Å.", "The defect's own relaxation in HSE06 gained 0.20 eV at +3, 0.11 eV at +2, 0.05 eV at +1, 0.03 eV at 0 and 0.05 eV at −1.", "At a charge of +1 the defect can capture an electron from the conduction-band bottom, which frees 2.04 eV. The atoms then move, by 1.7 amu^½ Å in mass-weighted distance, and give 0.98 eV to phonons, so the emission peaks at 1.05 eV. Of that relaxation, 0.32 eV is the correction for the cell's size, mostly for the ions' polarisation beyond it. The motion and its forces are only those within the cell. By the forces that set off that motion, the phonons' mean energy is 68 meV, and so the Huang–Rhys factor is 14. That makes the band 0.61 eV wide at half its height in the cold, and 0.65 eV at 300 K. The two states' parabolas cross 0.28 eV up, which is the classical barrier to capture without light. Any error in HSE06's gap passes into these energies. Stiff modes rule the phonons' mean energy, so the Huang–Rhys factor is a lower bound. This isn't the light of a transition within Ag's own d or f shells, which wasn't calculated. This hybrid's light, as it's calculated here, wasn't checked against measurement.", "Where Ag has a partly filled d or f shell, its levels are less sure, since its starting structures and spins come from semilocal functionals, and a hybrid too can misplace such a shell. That near the valence-band top, and at so high a charge, (+2/+1) may not lie in the gap at all, given the error of the correction for the cell's size.", "In the study in r²SCAN, the last hole at a charge of +2 is bound hardly more deeply, if at all, than one that traps itself in the perfect crystal, which gains perhaps 0.25 eV with its self-interaction avoided. So it may belong or pass to the host, and that charge may not be stable. HSE06 often makes so wide a gap too narrow, by a few tenths of an eV or, in the widest, by over 2 eV, so levels may lie further from one edge or both than is given, and one just inside the true gap may be missed.", "The search can miss holes that are trapped on separate anions, and the hybrid was given a further start for them only where its notes say so, on one choice of atoms. So a state with several holes may lie lower than any here, by some tenths of an eV or more, which would move or add levels on the valence band's side."], "on DD-RSH-CAM": ["Our DFT code then relaxed the perfect cell and eight of the defect's structures in DD-RSH-CAM, on the same lattice. The perfect cell's atoms moved by up to 0.02 Å, which gained 0.06 eV, and the defect's structures were given the same moves beforehand. The valence-band top and the gap of 4.49 eV are DD-RSH-CAM's by our DFT code for the crystal's own cell, whose atoms were relaxed likewise, but on a k-mesh and with its symmetry kept. That widened the gap by 0.06 eV. DD-RSH-CAM's share of exact exchange falls from 100% at short range to 24% at long range, which is the inverse of the crystal's electronic permittivity, and is half way between at 0.3 Å.", "A charge of +2 or +3 isn't counted, since its last carriers may belong to the host, and stay near the defect only in so small a cell. But it may be a real state of the defect.", "At each structure's end our DFT code searched for a lower electronic state, with the net spin free. The atoms were held in that search, so it can miss a state that is lower only once they have moved. For the states that count it found none more than 0.03 eV lower.", "With r²SCAN, VASP also relaxed the states that are stable or nearly so in a larger supercell, of 175 atoms whose images lie 12.8 Å apart, and corrected them likewise. That changed their energies by −0.03 eV at +1, −0.02 eV at 0 and −0.06 eV at −1. DD-RSH-CAM wasn't run in that cell, and its energies at those charges are given the same changes. Any other charge takes the change of the nearest one that was repeated.", "As the Fermi level rises through the gap, the defect's charge seems to go from +3 to +2, then +1, then 0, then −1. (+3/+2) isn't settled, and came out 0.86 eV above the valence-band top and 3.63 eV below the conduction-band bottom. (+2/+1) isn't settled, and came out 1.25 eV above the valence-band top and 3.24 eV below the conduction-band bottom. (+1/0) lies 1.73 eV above the valence-band top and 2.76 eV below the conduction-band bottom. (0/−1) lies 3.04 eV above the valence-band top and 1.44 eV below the conduction-band bottom.", "Counting from the valence-band top, the study from r²SCAN's energies, in HSE06's gap of 3.0 eV, has (+1/0) at 1.33 eV; (0/−1) at 2.38 eV. That puts (+1/0) 1.70 eV and (0/−1) 0.65 eV below HSE06's conduction-band bottom.", "At a charge of −1, it has 5 O at 2.17 to 2.63 Å, where Zn had 5 O at 1.99 to 2.52 Å. At a charge of 0, with one unpaired electron and 54% of the atoms' spin on one Ag, it has 5 O at 2.08 to 2.23 Å, where Zn had 4 O at 2.00 Å. At a charge of +1, with two unpaired electrons and 63% of the atoms' spin on one O and one Ag, it has 5 O at 2.08 to 2.23 Å, where Zn had 4 O at 2.00 Å. At a charge of +2, with three unpaired electrons and 82% of the atoms' spin on three O and one Ag, it has 5 O at 2.04 to 2.25 Å, where Zn had 4 O at 2.00 Å. At a charge of +3, with two unpaired electrons and 63% of the atoms' spin on one O and one Ag, it has 5 O at 2.06 to 2.31 Å, where Zn had 4 O at 2.00 Å, and one O atom has moved 1.3 Å off its site, and two O have formed a bond of 1.46 Å.", "The defect's own relaxation in DD-RSH-CAM gained 0.36 eV at +3, 0.21 eV at +2, 0.14 eV at +1, 0.04 eV at 0 and 0.07 eV at −1.", "At a charge of +1 the defect can capture an electron from the conduction-band bottom, which frees 2.76 eV. The atoms then move, by 2.1 amu^½ Å in mass-weighted distance, and give 0.90 eV to phonons, so the emission peaks at 1.86 eV. Of that relaxation, 0.31 eV is the correction for the cell's size, mostly for the ions' polarisation beyond it. The motion and its forces are only those within the cell. By the forces that set off that motion, the phonons' mean energy is 52 meV, and so the Huang–Rhys factor is 17. That makes the band 0.51 eV wide at half its height in the cold, and 0.58 eV at 300 K. The two states' parabolas cross 0.96 eV up, which is the classical barrier to capture without light. Any error in DD-RSH-CAM's gap passes into these energies. Stiff modes rule the phonons' mean energy, so the Huang–Rhys factor is a lower bound. This isn't the light of a transition within Ag's own d or f shells, which wasn't calculated. This hybrid's light, as it's calculated here, wasn't checked against measurement.", "Where Ag has a partly filled d or f shell, its levels are less sure, since its starting structures and spins come from semilocal functionals, and a hybrid too can misplace such a shell.", "In our tests on oxides of Zn, Cd or main-group metals, DD-RSH-CAM's gap was usually wider than the measured one, in nine of them by 0.7 eV on average. So this gap may be too wide, and levels may lie nearer one edge or both than is given.", "The search can miss holes that are trapped on separate anions, and the hybrid was given a further start for them only where its notes say so, on one choice of atoms. So a state with several holes may lie lower than any here, by some tenths of an eV or more, which would move or add levels on the valence band's side.", "No charge more positive than +3 was calculated, though it may reach one, so a level may be missing, and the formation energy too high."]}, "run_times": ["HSE06 single point, with a search for lower states, in our DFT code (63 atoms): 171 s on 8 vCPUs (AMD EPYC).", "HSE06 relaxation, with a search for lower states, in our DFT code, 3 runs (63 atoms): 124 to 787 s each on 8 vCPUs (AMD EPYC, Intel Xeon).", "HSE06 band edges of the host in our DFT code (7 atoms): 11 s on 16 vCPUs (AMD EPYC).", "HSE06 relaxation of the host's own cell in our DFT code (7 atoms): 36 s on 8 vCPUs (AMD EPYC).", "HSE06 band edges of the host in our DFT code (7 atoms): 19 s on 8 vCPUs (AMD EPYC).", "HSE06 relaxation, with a search for lower states, in our DFT code, 8 runs (63 atoms): 17 to 47 s each on one H200.", "DD-RSH-CAM single point, with a search for lower states, in our DFT code (63 atoms): 296 s on 8 vCPUs (AMD EPYC).", "DD-RSH-CAM relaxation, with a search for lower states, in our DFT code, 3 runs (63 atoms): 214 to 1,864 s each on 8 vCPUs (AMD EPYC, Intel Xeon).", "DD-RSH-CAM band edges of the host in our DFT code (7 atoms): 19 s on 16 vCPUs (AMD EPYC).", "DD-RSH-CAM relaxation of the host's own cell in our DFT code (7 atoms): 60 s on 8 vCPUs (AMD EPYC).", "DD-RSH-CAM band edges of the host in our DFT code (7 atoms): 63 s on 8 vCPUs (Intel Xeon).", "DD-RSH-CAM relaxation, with a search for lower states, in our DFT code, 5 runs (63 atoms): 35 to 55 s each on one H200.", "DD-RSH-CAM relaxation, with a search for lower states, in our DFT code (63 atoms): 24 s on one H100.", "HSE06 single point, with a search for lower states, in our DFT code (63 atoms): 17 s on one H200.", "DD-RSH-CAM single point, with a search for lower states, in our DFT code (63 atoms): 43 s on one H200.", "HSE06 single point of a reference in our DFT code, 2 runs (1 to 2 atoms): 16 to 28 s each on 8 vCPUs (AMD EPYC).", "r²SCAN single point, with a search for lower states, in our DFT code, 4 runs (63 atoms): 30 to 45 s each on 8 vCPUs (AMD EPYC).", "r²SCAN single point of a reference in our DFT code, 2 runs (1 to 2 atoms): 4 to 6 s each on 8 vCPUs (AMD EPYC).", "G₀W₀ of the host in our DFT code (7 atoms): 39 s on 16 vCPUs (AMD EPYC).", "G₀W₀ of a doped supercell in our DFT code, 2 runs (63 atoms): 31 to 34 s each on 16 vCPUs (AMD EPYC)."]}